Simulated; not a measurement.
{"formula": "HfO2", "space_group": "P2_1/c", "property": "point defect", "of": {"defect": "interstitial O"}, "method": {"name": "r²SCAN supercell at one k-point, searched from several starting structures in PBEsol, relaxed in VASP, given its energies by single points in our DFT code, corrected for its size, and set against HSE06's band edges, with VASP's changes of energy in a larger supercell of 144 atoms", "program": "VASP 6.6.1 for the supercells' structures, with our DFT code for their energies, our DFT code for the band edges and the permittivity, and pydefect 0.10.1 for the correction", "known_error": "This sort of defect wasn't checked systematically, but donors' levels deeper than 0.1 eV were 0.4 eV from measured ones on average, and anion vacancies' 0.6 eV; formation energies were 0.5 eV off for Schottky and Frenkel pairs, nearly all in halides, and a like calculation of neutral oxygen vacancies was 0.8 eV off; those tests had no larger supercell. All those tests but the oxygen vacancies' had VASP's energies for the supercells, and not our DFT code's. The cells weren't relaxed again in our DFT code, which would usually change the energies only slightly. A capture's relaxation and emission peak are more sensitive to that."}, "notes": ["Charges from +2 to −2 were calculated, in a supercell of 72 atoms whose images lie 9.5 Å apart. There, at one mean-value k-point, away from Γ, VASP relaxed 28 defect structures with PBEsol, and then, with r²SCAN, the best at each charge that the defect held. A relaxation stops, often at its first step in the second functional, once it is predicted to gain under 4 meV more in the first or 8 meV in the second, and that gain is counted. One that runs out of steps may have up to 50 meV left. The size correction (after Kumagai and Oba) uses a static permittivity of 15 to 20 by axis.", "The remaining notes are on the crystal's structure and ground state.", "The gap in r²SCAN is typically 20 to 30% too narrow, by our tests."], "caution": "Some of these results are doubtful; see the notes after them.", "values": {"host_band_gap_eV": 5.69, "stable_charges": [2, 1, 0, -2], "transition_levels": [{"charges": "+2/+1", "above_valence_band_eV": 0.69, "below_conduction_band_eV": 5.0}, {"charges": "+1/0", "above_valence_band_eV": 0.99, "below_conduction_band_eV": 4.69}, {"charges": "0/-2", "above_valence_band_eV": 2.33, "below_conduction_band_eV": 3.35}], "formation_energy_with_fermi_level_at_valence_band_top_eV": {"+2": 1.15, "+1": 1.83, "0": 2.82, "-1": 5.44, "-2": 7.49}, "formation_energy_with_fermi_level_in_mid_gap_eV": 1.81, "growth_for_these_energies": {"favours_the_defect": "most", "chemical_potentials_from_elements_at_0_K_eV": {"O": -1.1}, "in_equilibrium_with": ["O₂ gas at 1000 K and 1 bar"]}, "opposite_growth": {"chemical_potentials_from_elements_at_0_K_eV": {"O": -5.67}, "in_equilibrium_with": ["solid Hf₆O (structure by analogy)"], "adds_to_formation_energy_eV": 4.57}, "unpaired_electrons": {"+2": 0, "+1": 1, "0": 0, "-2": 0}, "capture_of_a_carrier": {"charge_before": 0, "captures": "electron", "zero_phonon_line_eV": 3.07, "relaxation_energy_eV": null, "mean_phonon_energy_meV": null, "huang_rhys_factor": null, "classical_barrier_to_nonradiative_capture_eV": null, "emission_peak_if_radiative_eV": null, "emission_width_at_300_K_eV": null}}, "structure": {"cell": {"a": 5.115, "b": 5.181, "c": 5.296, "beta": 99.48}, "sites": [["Hf", "4e", 0.2238, 0.0419, 0.2918], ["O", "4e", 0.0519, 0.7424, 0.5216], ["O", "4e", 0.4302, 0.1667, 0.6556]], "relaxed_in": "r²SCAN", "starting_structure": "a measured one from the Crystallography Open Database"}, "ground_state": {"method": "r²SCAN", "program": "our DFT code", "energy_above_hull_meV_per_atom": 0, "magnetic_order": "none"}, "notes_on_the_results": {"notes": ["Aligned by the mean electrostatic potential, HSE06's valence-band top lies 0.69 eV below r²SCAN's, and its conduction-band bottom 0.45 eV above r²SCAN's, whose gap is 4.55 eV with the supercell's settings. These values leave out spin–orbit coupling, which hardly changes the ground state's gap. Unless it is said below, a deep level stays put while those edges move, so its depth changes by that edge's shift.", "The formation energies and levels are from single points in our DFT code with r²SCAN, at the same k-point, on the structures that VASP relaxed: the perfect cell's and the defect's at charges of +2, +1, 0, −1 and −2. The elements' energies are our DFT code's too, as the chemical potentials are. The structures, the spins, the orbitals that decide which states count, the changes in the larger supercell and the relaxation that follows a capture are VASP's. So are r²SCAN's own gap and band edges above.", "With r²SCAN, VASP also relaxed the states that are stable or nearly so in a larger supercell, of 144 atoms whose images lie 12.4 Å apart, and corrected them likewise. That changed their energies by +0.04 eV at +2, +0.02 eV at +1, 0.00 eV at 0, −0.02 eV at −1 and −0.11 eV at −2. The results include those changes, while the structures, the relaxation that follows a capture and any other state's energy are the first cell's. Counting from the valence-band top, the first cell alone gave (+2/+1) at 0.71 eV; (+1/0) at 1.02 eV; (0/−2) at 2.39 eV. A still larger cell might move the formation energy by up to as much again, either way.", "The level (0/−2) takes more than one electron at once (negative U), and there the charge −1 lies 0.28 eV higher.", "At a charge of −2, it has 3 Hf at 2.09 to 2.19 Å and 3 O at 2.32 to 2.51 Å, and one O atom has moved 0.9 Å away from it. At a charge of 0, it has 1 O at 1.52 Å, and one O atom has moved 0.8 Å away from it. At a charge of +1, with one unpaired electron and 67% of the atoms' spin on two O, it has 1 O at 1.46 Å. At a charge of +2, it has 2 O at 1.49 to 1.57 Å.", "From its element at 0 K, whatever else that would form, it costs 1.10 eV less.", "At a charge of 0 the defect can capture an electron from the conduction-band bottom, which frees 3.07 eV. The energy that the atoms then give to phonons is uncertain, since before they move the captured carrier may lie partly in a band, so it isn't given, and nor is what follows from it. Any error in HSE06's gap passes into these energies. This capture is at the level (0/−1), 2.62 eV above the valence-band top and 3.07 eV below the conduction-band bottom. That isn't among the levels above, since the state at a charge of −1 misses being stable by 0.28 eV where it comes nearest. In that state, with one unpaired electron and 83% of the atoms' spin on two O, it has 1 O at 2.01 Å and 2 Hf at 2.15 Å, and one O atom has moved 0.8 Å away from it.", "O₂ is taken as no richer than at 1000 K and 1 bar, and all else is at 0 K. With the Fermi level less than 1.94 eV below the conduction-band bottom its energy is below zero, so it would form until it had pushed the Fermi level back.", "The level (+2/+1) lies inside r²SCAN's own valence band, and would leave the gap if it moved with that edge to HSE06's. Each charge's spin was chosen in PBEsol, at a k-point that splits degenerate levels, so a higher one may be the true one. Only its likeliest places were calculated, so a lower one may have been missed. Only the nearest neighbours are listed, so longer bonds may be left out. HSE06 often makes so wide a gap too narrow, by a few tenths of an eV or, in the widest, by over 2 eV, so levels may lie further from one edge or both than is given, and one just inside the true gap may be missed. The edges' error also passes into the formation energies of charged states, and of those with a shallow or localised carrier."]}, "run_times": {"this_property": ["Our DFT code, r²SCAN single point, 7 runs: from 15 s (12 atoms, 72 k-points) to 64 s (73 atoms, 1 k-point, spin-polarised, charged cell) on 4 vCPUs (Intel Xeon), summing to 4.3 min.", "Our DFT code, HSE06 single point with band energies (12 atoms, 40 k-points, bands at 5 k-points): 63 s on 16 vCPUs (Intel Xeon).", "Our DFT code, r²SCAN single point with band energies (12 atoms, 126 k-points, bands at 4 k-points): 15 s on 4 vCPUs (Intel Xeon).", "Our DFT code, r²SCAN DFPT Γ-point phonons, permittivity and Born charges with their ground state (12 atoms, 72 k-points, further k-points of its own for the field's response): 29 s on 16 vCPUs (Intel Xeon).", "pydefect, finite-size charge corrections, 29 runs: 2 to 4 s each on 4 vCPUs, summing to 65 s.", "Its runs, timed or not, include those on the perfect crystal, and any on an element, but not those behind its hull of competing phases."]}}